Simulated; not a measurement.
{"formula": "LaPdCd", "space_group": "P-62m", "property": "electric field gradients and quadrupole couplings", "method": {"name": "r²SCAN", "program": "our DFT code", "known_error": "In our tests on 74 crystals, 83 quadrupole couplings of various elements lay typically 10% from the measured ones, and within 25% four times in five, though small ones can be far off."}, "notes": ["The gradients are for atoms at rest. Vzz is the tensor's principal value of largest size. A coupling is the size of eQVzz/h, for the isotope's tabulated quadrupole moment Q (Stone, IAEA, INDC(NDS)-0833, 2021). A site's number counts its element's sites in the structure's order."], "caution": "Some of these results are doubtful; see the notes after them.", "structure": {"cell": {"a": 7.756, "c": 4.131}, "sites": [["La", "3f", 0.4096, 0, 0], ["Pd", "1a", 0, 0, 0], ["Pd", "2d", "1/3", "2/3", 0.5], ["Cd", "3g", 0.7547, 0, 0.5]], "relaxed_in": "r²SCAN", "starting_structure": "a calculated one from the Materials Project"}, "values": {"sites": {"La": {"Vzz_1e21_V_per_m2": 3.22, "asymmetry": 0.06, "Vzz_axis": "at right angles to c", "isotope": "139La", "quadrupole_coupling_size_MHz": 16.0, "highest_NQR_line_MHz": 3.44}, "Pd1": {"Vzz_1e21_V_per_m2": -0.64, "asymmetry": 0.0, "isotope": "105Pd", "quadrupole_coupling_size_MHz": 10.2, "highest_NQR_line_MHz": 3.05}, "Pd2": {"Vzz_1e21_V_per_m2": 11.6, "asymmetry": 0.0, "isotope": "105Pd", "quadrupole_coupling_size_MHz": 185, "highest_NQR_line_MHz": 55.4}, "Cd": {"Vzz_1e21_V_per_m2": -2.29, "asymmetry": 0.94}}}, "ground_state": {"method": "r²SCAN", "program": "our DFT code", "energy_above_hull_meV_per_atom": 0, "magnetic_order": "none"}, "notes_on_the_results": {"notes": ["Among the atoms of La, Vzz lies along 3 different directions.", "The gradient at Pd1 and Pd2 is what is left of large parts that cancel. In our repeats of gradients over 0.3 × 10²¹ V/m² that passed our other checks, our DFT code's and VASP's sizes differed by over a quarter at 3 of 36 sites of Pd and 12 of 55 of Pt.", "At Pd1, Pd2 and Cd, a coarser mesh of k-points may change the gradient by up to a quarter, or by 0.04 × 10²¹ V/m² where it is small.", "Where the asymmetry is near 1, Vzz's sign and axis say little."]}, "run_times": {"this_property": ["Our DFT code, r²SCAN single point with electric field gradients (9 atoms, 2,420 k-points): 30 s on 16 vCPUs (AMD EPYC).", "Our DFT code, r²SCAN single point with electric field gradients (9 atoms, 1,024 k-points): 45 s on 4 vCPUs (AMD EPYC).", "Together these used 11 vCPU-minutes."]}}